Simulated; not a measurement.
{"formula": "ScAlIrO6", "space_group": "P-31c", "property": "lattice thermal conductivity", "of": {"temperature_K": 600}, "method": {"name": "the phonons' Boltzmann equation with three-phonon, four-phonon and isotope scattering but none by spins, and wave-like tunnelling between branches, on forces from r²SCAN", "program": "The DFT code, phono3py 4.13 and FourPhonon 1.3, with our own scripts for the force constants", "known_error": "In our test of r²SCAN near 300 K on 44 crystals that are bonded in three dimensions, it lay typically 13% above single crystals' measured values and 50% above polycrystals', and one in ten was off by a factor of 2. None of those was a metal or a magnet, or held hydrogen."}, "notes": ["The crystal is taken as perfectly ordered, and any mixing of its elements on one kind of site, as in a solid solution, would usually lower the conductivity, and greatly if their masses differ widely.", "The conductivity is a mean over directions, for the perfect lattice as it is at 0 K, whether or not that survives to this temperature.", "The force constants were fitted to the forces in 20 randomly displaced supercells, with Born charges found by perturbation theory with PBEsol+U, on the crystal as relaxed in that, with a U of 2.5 eV on Ir.", "The strongest bonds set the cubic forces' share, which says little of a loosely held atom.", "The carriers' medians are weighted by the heat that each mode carries, and that of the free path needn't be the product of the other two. These medians follow whichever modes still carry the heat, so more scattering can raise them.", "Branches are counted from the lowest at each wavevector.", "The phonons' mesh has 405 wavevectors, and a listed mode's share of the heat is that of all its equivalent wavevectors together. The modes nearest Γ also stand for the longer waves that the mesh misses, so their shares, and those of the lowest frequencies, depend on the mesh.", "Tunnelling between branches is in the conductivity, and is left out of the shares of the heat and of the medians.", "The heat capacity and the diffusivity too are the vibrations' alone.", "Wavevectors q are in the reciprocal axes of the conventional cell.", "The values leave out spin–orbit coupling.", "The remaining notes are on the crystal's structure and ground state.", "With spin–orbit coupling a gap in r²SCAN is usually too narrow, so it needn't be nearer the real one than the gap without.", "The magnetic orders were compared without spin–orbit coupling, which is strong on Ir, and can change which is lowest.", "r²SCAN can choose the wrong magnetic order, or give one to a crystal that really has none."], "caution": "The crystal's structure or ground state is in some doubt; see the notes after the results.", "structure": {"cell": {"a": 4.949, "c": 9.062}, "sites": [["Sc", "2b", 0, 0, 0], ["Al", "2c", "1/3", "2/3", 0.25], ["Ir", "2d", "2/3", "1/3", 0.25], ["O", "12i", 0.005, 0.3534, 0.1365]], "relaxed_in": "r²SCAN", "starting_structure": "a calculated one from the Alexandria database"}, "values": {"conductivity_W_per_m_K": 5.1, "conductivity_by_axis_W_per_m_K": {"a": 5.6, "b": 5.6, "c": 4.0}, "isotopically_pure_conductivity_W_per_m_K": 5.1, "conductivity_in_100_nm_grains_W_per_m_K": 3.8, "conductivity_by_axis_within_one_100_nm_grain_W_per_m_K": {"a": 4.2, "b": 4.2, "c": 3.0}, "frequency_below_which_heat_is_carried_in_100_nm_grains_cm-1": {"50%": 89, "90%": 251}, "percent_of_heat_by_the_lowest_three_branches_in_100_nm_grains": 61, "lattice_thermal_diffusivity_mm2_per_s": 1.4, "isochoric_heat_capacity_MJ_per_m3_K": 3.53, "heat_carriers": {"median_free_path_nm": 23, "median_speed_km_per_s": 3.3, "median_lifetime_ps": 5.6, "percent_of_heat_capacity_that_carries_half_the_heat": 0.73}, "frequency_below_which_heat_is_carried_cm-1": {"50%": 74, "90%": 202}, "percent_of_heat_by_frequency_cm-1": {"0 to 50": 23, "50 to 100": 44, "100 to 150": 18, "150 to 200": 5, "200 to 250": 3, "250 to 300": 3, "over 300": 4}, "percent_of_heat_by_branch": {"1": 26, "2": 19, "3": 24, "4": 4, "5": 8, "6": 5, "7 to 54": 13}, "modes_that_carry_the_most_heat": [{"branch": 3, "at": "q = (1/9, 0, 0)", "equivalent_wavevectors": 6, "frequency_cm-1": 64, "speed_km_per_s": 7.1, "lifetime_ps": 14, "percent_of_heat": 9.4}, {"branch": 1, "at": "q = (1/9, 0, 1/5)", "equivalent_wavevectors": 12, "frequency_cm-1": 39, "speed_km_per_s": 3.4, "lifetime_ps": 32, "percent_of_heat": 7.7}, {"branch": 3, "at": "q = (1/9, 0, 1/5)", "equivalent_wavevectors": 12, "frequency_cm-1": 77, "speed_km_per_s": 6.3, "lifetime_ps": 5.3, "percent_of_heat": 4.4}, {"branch": 1, "at": "q = (1/9, 0, 0)", "equivalent_wavevectors": 6, "frequency_cm-1": 32, "speed_km_per_s": 3.6, "lifetime_ps": 26, "percent_of_heat": 4.4}, {"branch": 2, "at": "q = (1/9, 0, 1/5)", "equivalent_wavevectors": 12, "frequency_cm-1": 44, "speed_km_per_s": 3.8, "lifetime_ps": 10, "percent_of_heat": 3.2}, {"branch": 3, "at": "q = (0, 0, 1/5)", "equivalent_wavevectors": 2, "frequency_cm-1": 43, "speed_km_per_s": 5.6, "lifetime_ps": 25, "percent_of_heat": 3.1}, {"branch": 2, "at": "q = (1/9, 0, 0)", "equivalent_wavevectors": 6, "frequency_cm-1": 36, "speed_km_per_s": 4.1, "lifetime_ps": 13, "percent_of_heat": 2.9}, {"branch": 1, "at": "q = (1/9, 0, 2/5)", "equivalent_wavevectors": 12, "frequency_cm-1": 57, "speed_km_per_s": 3.1, "lifetime_ps": 15, "percent_of_heat": 2.5}], "heat_capacity_weighted_anharmonic_linewidth_percent_of_frequency": 2.4, "cubic_forces_at_classical_thermal_displacements_percent_of_harmonic": 19, "four_phonon_percent_of_heat_carrying_phonons_scattering": 5, "tunnelling_percent_of_conductivity": 8}, "ground_state": {"method": "r²SCAN", "program": "dft", "energy_above_hull_meV_per_atom": 56, "magnetic_order": "antiferromagnetic", "kind_of_order_is_decided_in_this_method": false}, "notes_on_the_results": {"notes": ["The forces are those of the antiferromagnetic state that was calculated, at 0 K. Its spins then have less symmetry than the crystal, so the fit averages the force constants over their domains, and misses the harmonic forces by 1.7%. Heat that the spins carry is left out, and so is their scattering of phonons. That scattering would lower the lattice's part, above all where the spins are disordered. In our test at 300 K, MnF₂, MnO and MnTe, and NiO and Fe₂O₃ with a U, came out at 0.7 to 1.4 times their measured conductivities, but Cr₂O₃ at 3.4 times.", "The conductivity would be 5% higher without four-phonon scattering, and unchanged in the relaxation-time approximation.", "Our own correction for the longest sound waves, which phono3py's mesh samples poorly, gives 14% of the conductivity.", "The grains' walls are taken to scatter every phonon. The conductivity in grains includes 0.41 W/(m K) of tunnelling, which was calculated again with the walls' scattering added to the modes' widths. The values by axis within one grain include tunnelling.", "Tunnelling isn't calculated again for the mean values without four-phonon scattering and with one isotope of each element, but is held at 0.41 W/(m K).", "By the fitted force constants, the lowest optical mode at Γ is 107 cm⁻¹, moving the atoms mostly perpendicular to c, with 67% of its kinetic energy on Ir and 25% on O; and the lowest mode of the waves that double the cell, at A, is 68 cm⁻¹, moving the atoms mostly perpendicular to c, with 57% of its kinetic energy on Ir, 25% on O and 10% on Sc. A mode can be low because its atoms are heavy, so these shares needn't show which atom is held most loosely.", "A separate calculation of its harmonic spectrum, by frozen waves, found no imaginary mode at its own wavevectors.", "The remaining notes are on the crystal's structure and ground state.", "The magnetic order is undecided, since the states that were compared may fill their orbitals differently.", "The ground state's band edges weren't searched for again with spin–orbit coupling, so its gap with that may be too wide.", "Without a U, the gap in r²SCAN of a compound with moments on an open d shell can be several times too narrow."]}, "run_times": {"this_property": ["Drawing of randomly displaced supercells: 5 s on 4 vCPUs (AMD EPYC).", "r²SCAN single point, 24 runs (spin-polarised): from 90 s (216 atoms, 4 k-points) to 8.1 min (360 atoms, 2×2×2 k-mesh) on 16 vCPUs, summing to 68 min.", "PBEsol+U single point, 8 runs (72 atoms, spin-polarised): from 26 s (3×3×3 k-mesh) to 61 s (54 k-points) on 16 vCPUs, summing to 5.4 min.", "PBEsol+U search for the lowest filling of the orbitals (72 atoms, 4 k-points, spin-polarised, light settings): 34 s on 4 vCPUs (AMD EPYC).", "PBEsol+U relaxation (72 atoms, 36 k-points, spin-polarised, 6 steps): 85 s on 16 vCPUs (AMD EPYC).", "PBEsol+U single point with band energies, 3 runs (72 atoms, 54 k-points, spin-polarised): from 79 s (bands at 34 k-points) to 2.8 min (bands at 85 k-points) on 16 vCPUs (AMD EPYC), summing to 5.7 min.", "PBEsol+U DFPT permittivity and Born charges with their ground state (72 atoms, 54 k-points, further k-points of its own for the field's response, spin-polarised): 13 min on 16 vCPUs (AMD EPYC).", "phono3py and FourPhonon, phonon Boltzmann transport with three-phonon scattering and randomly sampled four-phonon processes, after a fit of force constants to given forces (18 atoms, 405 three-phonon q-points): 4.2 min on 16 vCPUs (Intel Xeon).", "Together these used 26 vCPU-hours."]}}